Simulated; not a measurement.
{"formula": "C15H18Cl2S2", "space_group": "C2/c", "property": "relaxed structure and formation energy", "method": {"name": "r²SCAN+rVV10", "program": "dft", "known_error": "On molecular and organic crystals with hydrogen in our tests, none with a Hubbard U, it put 14 formation energies 0.1 eV per atom below their measured enthalpies, and made volumes 5% too small, on average. Its competing phases and elements may have used any of our builds. Put on one zero, their energies agreed within 0.13 meV per atom in nine of ten, but about one magnetic run in fifty ended in another state."}, "notes": ["The hull is built from a list of measured and predicted phases of these elements, in the same method. Most of those were relaxed by a learned potential and then loosely by DFT, which in a few left the potential's cell as it was.", "The formation energy leaves out zero-point energy, which matters with so much hydrogen.", "The cohesive energy is relative to free atoms, and not to free molecules.", "An organic compound can lie far above the hull and still keep, since its bonds change only over high barriers.", "The groups are judged by their atoms' distances, and leave out bonds to metals.", "A label such as C1 counts that element's sites, in the structure's order.", "The formation energy is relative to graphite, H₂ molecules, orthorhombic S₈ and Cl₂ molecules.", "Our list of phases has no other structure of this formula, so none was compared.", "In a crystal of molecules, the gap in r²SCAN+rVV10 was typically 35 to 45% narrower than by G₀W₀ in our tests."], "structure": {"cell": {"a": 20.371, "b": 4.982, "c": 15.929, "beta": 114.73}, "sites": [["C", "4e", 0, 0.1802, 0.25], ["C", "8f", 0.0593, 0.4076, 0.6507], ["C", "8f", 0.0689, 0.3387, 0.296], ["C", "8f", 0.0954, 0.4707, 0.7503], ["C", "8f", 0.1072, 0.1235, 0.4569], ["C", "8f", 0.1153, 0.3042, 0.3872], ["C", "8f", 0.1614, 0.3623, 0.807], ["C", "8f", 0.2047, 0.1571, 0.784], ["H", "8f", 0.005, 0.0471, 0.1983], ["H", "8f", 0.0007, 0.417, 0.6225], ["H", "8f", 0.0552, 0.1547, 0.4603], ["H", "8f", 0.0763, 0.2169, 0.633], ["H", "8f", 0.1105, 0.0874, 0.9401], ["H", "8f", 0.1496, 0.1593, 0.5258], ["H", "8f", 0.1813, 0.0434, 0.2789], ["H", "8f", 0.2065, 0.2012, 0.7178], ["H", "8f", 0.2397, 0.3498, 0.1636], ["S", "8f", 0.1909, 0.4972, 0.9159], ["Cl", "8f", 0.0834, 0.3406, 0.0833]], "relaxed_in": "r²SCAN+rVV10", "before_relaxation": {"source": "a measured one from the Crystallography Open Database", "space_group": "C2/c", "cell": {"a": 20.797, "b": 5.068, "c": 16.253, "beta": 116.42}, "sites": [["C", "4e", 0, 0.1725, 0.25], ["C", "8f", 0.0585, 0.4238, 0.6529], ["C", "8f", 0.0688, 0.33, 0.2979], ["C", "8f", 0.0949, 0.4834, 0.7531], ["C", "8f", 0.1083, 0.1255, 0.4596], ["C", "8f", 0.1148, 0.3001, 0.389], ["C", "8f", 0.1596, 0.3729, 0.8111], ["C", "8f", 0.2032, 0.1706, 0.7905], ["H", "8f", 0.0048, 0.0643, 0.2053], ["H", "8f", 0.008, 0.425, 0.6321], ["H", "8f", 0.0655, 0.1674, 0.4641], ["H", "8f", 0.0731, 0.2544, 0.6427], ["H", "8f", 0.1072, 0.0539, 0.9421], ["H", "8f", 0.1485, 0.1537, 0.5174], ["H", "8f", 0.1921, 0.0008, 0.304], ["H", "8f", 0.1926, 0.1803, 0.7273], ["H", "8f", 0.2472, 0.2946, 0.1729], ["S", "8f", 0.1892, 0.4996, 0.92], ["Cl", "8f", 0.0824, 0.3298, 0.0889]]}}, "values": {"formation_energy_eV_per_atom": -0.101, "energy_above_hull_meV_per_atom": 107, "cohesive_energy_eV_per_atom": 4.6, "band_gap_eV": 3.59, "gap_is_direct": false, "least_direct_gap_eV": 3.63, "density_g_per_cm3": 1.51, "volume_Å3_per_atom": 9.92, "magnetic_order": "none", "covalent_groups_of_non_metals_per_formula_unit": {"C15H18Cl2S2": 1}, "dimensions_of_bonding": 0, "is_polar": false, "nearest_neighbours_Å": {"C–H": 1.09, "C–C": 1.37, "C–S": 1.72, "C–Cl": 1.85}, "neighbours": {"C1": "2 H at 1.09 Å (105° apart) and 2 C at 1.51 Å (C–C–C 117°)", "C2": "2 H at 1.09 Å (110° apart), 1 C at 1.48 Å and 1 Cl at 1.85 Å (C–C–Cl 110°)", "C3 and C4": "3 C at 1.37 to 1.51 Å", "C5 and C8": "3 H at 1.09 Å and 1 C at 1.49 Å", "C6 and C7": "2 C at 1.37 to 1.49 Å (128° apart) and 1 S at 1.72 Å", "H1, H2, H3, H4, H5, H6, H7, H8 and H9": "1 C at 1.09 Å", "S": "2 C at 1.72 Å (94° apart)", "Cl": "1 C at 1.85 Å"}, "lowest_mixture_of_other_formulas": [{"formula": "CH4", "space_group": "I-43m", "share_of_atoms": 0.54, "formation_energy_eV_per_atom": -0.258, "structure_is_from": "the Materials Project"}, {"formula": "C", "share_of_atoms": 0.297}, {"formula": "HCl", "space_group": "Cmc2_1", "share_of_atoms": 0.108, "formation_energy_eV_per_atom": -0.632, "structure_is_from": "the Materials Project"}, {"formula": "S", "share_of_atoms": 0.054}], "energy_above_that_mixture_meV_per_atom": 107}, "measured": ["Measured at 123 K: a = 20.797 Å, b = 5.068 Å, c = 16.253 Å and β = 116.42° (Acta Crystallographica E, 2005; COD 2206042). The relaxed volume is 4.3% smaller. In the measured cell, the relaxed fractional coordinates put every atom but H within 0.15 Å of its measured place, and every H within 0.43 Å. A measured place of H is often rough, above all where it was found with X-rays, which hardly see H and put it too near the atom that it is bonded to."], "notes_on_the_results": {"notes": ["DFT reaches this structure both by itself and after a learned potential has taken the relaxation's first steps. No distortion of lower symmetry was looked for, except any that an order of spins or orbitals brings, so the crystal may be unstable against one.", "The strongest bonds, judged by their lengths, form separate C₁₅H₁₈S₂Cl₂ groups, and the shortest contact between those is H–H at 2.49 Å. Between atoms other than H it is C–Cl at 3.23 Å.", "No moments survive from a start with parallel spins.", "The band gap is indirect, from a point near k = (1, 0.37, −0.08) to the zone-boundary point k = (1, 0, 0). The least direct gap lies at a point near k = (1, 0.23, 0). Here k is in the reciprocal axes of the conventional cell."]}, "run_times": {"relaxation_and_ground_state": ["The learned potential PET-MAD, first guess at the structure, which DFT may not use (74 atoms): 67 s on 4 vCPUs (AMD EPYC).", "r²SCAN+rVV10 single point, 2 runs (74 atoms, 24 k-points, spin-polarised): 19 to 31 s each on 16 vCPUs (Intel Xeon).", "r²SCAN+rVV10 relaxation, 4 runs (74 atoms): from 21 s (12 k-points, 8 steps) to 55 s (24 k-points, 12 steps) on 16 vCPUs, summing to 2.3 min.", "r²SCAN+rVV10 single point with band energies, 3 runs (74 atoms, 24 k-points): from 20 s (bands at 15 k-points) to 28 s (bands at 23 k-points) on 16 vCPUs (Intel Xeon), summing to 73 s.", "Together these used 75 vCPU-minutes."]}}